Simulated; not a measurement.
{"formula": "PtCu3", "space_group": "Pm-3m", "property": "relaxed structure and ground state", "method": {"name": "HSEsol", "program": "dft", "in_general": "The crystal is relaxed with density functional theory in a plane-wave PAW code, using HSEsol, a hybrid of PBEsol with a quarter of exact exchange at short range, with spin. DFT starts from a learned potential's guess (PET-MAD or PET-OMat) where that lies near the starting structure, and from the starting structure too where the guess goes far. A few collinear magnetic orders are tried wherever a moment survives, and the relaxation keeps the starting symmetry unless such an order lowers it. All this is at 0 K, for perfectly ordered crystals, without zero-point energy, spin–orbit coupling, a Hubbard U or long-range dispersion forces. Here r²SCAN relaxes each crystal first and searches its magnetic orders. HSEsol then relaxes it again on a coarser k-mesh, and its energy is corrected to the usual mesh by the change that r²SCAN shows between the two. In HSE06, where we tested it, that leaves an error of about 2 meV per atom in an insulator, and up to 20 in a metal. Where both functionals give a crystal no moments and a gap of over 0.15 eV, and r²SCAN shows that the coarser mesh displaces its structure, that is corrected in the same way.", "caveats": ["HSEsol keeps HSE06's screening length, which HSE06's authors chose partly by its agreement with 13 solids' measured band gaps."]}, "notes": ["HSEsol began from r²SCAN's result, and ran on a coarser k-mesh. Its energy is corrected to the usual mesh by the change that r²SCAN shows between the two, which in a metal leaves it uncertain by 5 to 20 meV per atom."], "values": {"volume_Å3_per_atom": 12.35, "density_g_per_cm3": 12.97, "formation_energy_eV_per_atom": -0.173, "band_gap_eV": 0.0, "magnetic_order": "none"}, "structure": {"cell": {"a": 3.669}, "sites": [["Pt", "1a", 0, 0, 0], ["Cu", "3c", 0, 0.5, 0.5]], "relaxed_in": "HSEsol", "starting_structure": "a calculated one from the Materials Project", "before_relaxation": {"space_group": "Pm-3m", "cell": {"a": 3.683}, "sites": [["Pt", "1a", 0, 0, 0], ["Cu", "3c", 0, 0.5, 0.5]]}}, "notes_on_the_results": {"notes": ["Relaxed PtCu₃: space group Pm-3m, 4 atoms in the primitive cell, 12.35 Å³ per atom, 12.97 g/cm³", "Neighbours: Pt has 12 Cu at 2.59 Å [cuboctahedron]. Cu has 4 Pt at 2.59 Å and 8 Cu at 2.59 Å [cuboctahedron]. The shortest Pt–Pt distance is 3.67 Å.", "Formation energy: −0.173 eV per atom, from fcc Pt (space group Fm-3m, ferromagnetic in the lowest state that our search found in HSEsol, unlike the real metal) and fcc Cu (space group Fm-3m).", "Magnetism: no moments. No lower state with moments came from a search in r²SCAN, or from a start with high spins in HSEsol.", "r²SCAN had relaxed the crystal to 12.50 Å³ per atom.", "Band gap (HSEsol): none, so it is a metal."]}, "run_times": {"this_calculation": ["r²SCAN single point, 6 runs (4 atoms): from 3 s (686 k-points, spin-polarised, light settings) to 16 s (256 k-points, spin-polarised) on 4 vCPUs, summing to 41 s.", "r²SCAN relaxation, 2 runs (4 atoms): 4 s (686 k-points, 4 steps) and 18 s (4,394 k-points, 2 steps) on 4 vCPUs (Intel Xeon).", "HSEsol single point, 3 runs (4 atoms, 500 k-points): from 27 s to 50 s (spin-polarised) on 16 vCPUs, summing to 2.0 min.", "HSEsol relaxation (4 atoms, 500 k-points, 4 steps): 89 s on 16 vCPUs (Intel Xeon).", "Together these used 60 vCPU-minutes."]}}